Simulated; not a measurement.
{"formula": "Ti2MnCo", "space_group": "P4/mmm", "property": "magnetic ground state among collinear orders", "method": {"name": "r²SCAN", "program": "dft", "known_error": "On metals of V to Ni other than oxides and halides in our tests, it told rightly whether a magnet has a net moment or is an antiferromagnet in 82 of 96, made strong magnets' net moments 14% too large on average, and gave moments to 13 of 22 that have no magnetic order. Its competing phases and elements may have used any of our builds. Put on one zero, their energies agreed within 0.13 meV per atom in nine of ten, but about one magnetic run in fifty ended in another state."}, "notes": ["The moments are spins alone, and a site's is that within a sphere whose radius is about 0.4 of its atom's shortest bond.", "The polarisation is averaged over about 0.1 eV.", "Moments that are too large can reverse the polarisation's sign, as they do in iron.", "r²SCAN puts the magnetic metals Cr, Fe and Co too low in energy beside many of their compounds, so one that has been made can seem unstable, most of all where that element is among its competing phases.", "In our tests r²SCAN made most magnetic metals' net moments too large, a few by over half. A weak moment can be several times too large, and even a large one may not be real."], "caution": "Some of these results are doubtful; see the notes after them.", "values": {"magnetic_order": "ferromagnetic", "kind_of_order_is_decided_in_this_method": true, "net_moment_μB_per_formula_unit": 0.32, "magnetisation_T": 0.072, "site_moments_μB": {"Ti": -0.27, "Mn": 0.33, "Co": 0.9}, "spin_polarisation_at_fermi_level_percent": 12, "list_of_orders": [{"order": "parallel spins", "energy_meV_per_magnetic_atom": 0}, {"order": "spins opposed in none of the Co–Co pairs at 2.98 Å and all at 4.17 Å (no moment on Mn)", "energy_meV_per_magnetic_atom": 6.0}, {"order": "spins opposed in none of the Co–Co pairs at 2.98 Å and half at 4.17 Å (no moment on Mn)", "energy_meV_per_magnetic_atom": 13.6}, {"order": "spins opposed in half of the Co–Co pairs at 2.98 Å and none at 4.17 Å (0.1 μB on Mn)", "energy_meV_per_magnetic_atom": 46}]}, "structure": {"cell": {"a": 4.173, "c": 2.983}, "sites": [["Ti", "2e", 0, 0.5, 0.5], ["Mn", "1a", 0, 0, 0], ["Co", "1c", 0.5, 0.5, 0]], "relaxed_in": "r²SCAN", "starting_structure": "a calculated one from the Open Quantum Materials Database"}, "ground_state": {"method": "r²SCAN", "program": "dft", "energy_above_hull_meV_per_atom": 23}, "notes_on_the_results": {"notes": ["By their coarse meshes of k-points, the list's energies can be several meV off.", "The crystal lies 23 meV per atom above another structure of this formula, one from OQMD in space group P4/mmm too but with its atoms arranged differently.", "The opposed moments on Ti are too small to count in the order's name, and over 0.5 μB they would make it ferrimagnetic.", "This is the lowest state found from 16 collinear starts. The list's distances and energies, per Co, are from rougher runs with fewer k-points, on the structure relaxed from parallel spins. With the two compared states relaxed and with the full k-points, the best other state lies 8.0 meV per Co higher. The list leaves out further states, from +56 up."]}}